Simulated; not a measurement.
{"formula": "MnF2", "space_group": "P4_2/mnm", "property": "the elastic constants, and the bulk, shear and Young's moduli, in a hybrid", "method": {"name": "small strains in a hybrid, starting from the crystal as relaxed in r²SCANh", "program": "dft", "run_in": "r²SCANh", "as_run": ["The DFT code strained the relaxed crystal in r²SCANh. Its stresses aren't corrected for its coarse k-mesh, since r²SCAN may not hold this insulator's state."], "in_general": "The crystal is strained slightly along each independent direction, in the hybrid that relaxed it and its own magnetic order. Each cell's atoms are relaxed on a coarse k-mesh, and r²SCAN's change of stress on a fine one corrects for that, except in a magnetic or correlated insulator, or where a strain nearly closes r²SCAN's gap. The moduli are Hill's means at 0 K. The DFT code relaxes the crystal and each strained cell's atoms, and gives the stresses. Our own scripts combine them and fit the constants."}, "notes": ["The DFT code strained the relaxed crystal in r²SCANh. Its stresses aren't corrected for its coarse k-mesh, since r²SCAN may not hold this insulator's state."], "caution": "Some of these results are doubtful; see the notes after them.", "values": {"bulk_modulus_in_GPa": 99, "shear_modulus_in_GPa": 30, "Young's_modulus_in_GPa": 83}, "structure": {"cell": {"a": 4.862, "c": 3.293}, "sites": [["Mn", "2a", 0, 0, 0], ["F", "4f", 0.3042, 0.3042, 0]], "relaxed_in": "r²SCANh", "starting_structure": "a measured one from the Crystallography Open Database"}, "notes_on_the_results": {"notes": ["Elastic constants in GPa (atoms relaxed under strains of about 1%, x along a and y in the plane of a and b): C₁₁ = 111, C₁₂ = 90.6, C₁₃ = 80.4, C₃₃ = 174, C₄₄ = 29.8, C₆₆ = 74.6.", "A polycrystal, by Hill's mean: bulk modulus 98.6 GPa, shear modulus 30.5 GPa, Young's modulus 82.9 GPa, Poisson's ratio 0.36. The crystal is so anisotropic that the mean is only a rough guide, since Reuss's and Voigt's bounds put the shear modulus between 24.5 and 36.5 GPa."]}, "run_times": {"this_calculation": ["r²SCANh relaxation in a fixed cell for the elastic constants, 5 runs (6 atoms, 64 k-points, spin-polarised): from 27 s (2 steps) to 1.9 min (5 steps) on 16 vCPUs (AMD EPYC), summing to 6.9 min."]}}